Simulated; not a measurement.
{"formula": "Ba2Pt2Au", "space_group": "C2/c", "property": "optical response and colour of a metal", "method": {"name": "r²SCAN", "program": "dft", "known_error": "In our tests on 21 metals, its reflectance near 633 nm missed the measured one by 4 percentage points in the median, but by 19 to 28 in copper, TiN and AuAl₂, and in an earlier test by 38 in VN."}, "notes": ["The spectrum is that of independent particles, without local fields or spin–orbit coupling. The free electrons' damping isn't calculated, but taken as 0.1 eV. The transitions between bands are smeared by 0.1 eV, and their lifetimes, which would smooth peaks and dips, are left out.", "A reflectance is a flat surface's at normal incidence, and the colour is that of its mirror reflection in daylight. They and ε are means over polarisations. The film is free-standing and has that mean ε, and the sunlight is AM1.5G. The sphere is far smaller than the wavelength, and a value for a range is a mean over photon energy.", "r²SCAN puts the filled d bands of Au too high, so any transitions from them begin too low, in a true metal by some tenths of an eV.", "The lowest plasmon is taken as the first energy at which ε₁ rises through zero with an ε₂ under 2, or under 5 if that zero is sharp. The strongest peak of energy loss can lie far higher. Over 8 eV ε₁ often grazes zero, so the plasmon can be many eV wide, and another zero could have counted. Its energy hasn't been tested against measurement."], "structure": {"cell": {"a": 9.998, "b": 5.988, "c": 8.942, "beta": 103.77}, "sites": [["Ba", "8f", 0.1503, 0.1418, 0.1535], ["Pt", "8f", 0.132, 0.3649, 0.5055], ["Au", "4e", 0, 0.6468, 0.25]], "relaxed_in": "r²SCAN", "starting_structure": "a calculated one from the Alexandria database"}, "values": {"unscreened_plasma_energy_of_free_electrons_eV": 2.44, "least_unscreened_plasma_energy_over_polarisations_eV": 1.83, "polarisation_of_plasmon_and_onset": "in the direction in which the crystal conducts best", "lowest_plasmon_eV": 20.22, "interband_onset_eV": null, "reflectance_percent": {"450 nm": 41, "550 nm": 43, "633 nm": 44, "650 nm": 44}, "permittivity_at_633_nm": {"ε1": 5.7, "ε2": 14}, "interband_ε2": {"0.5 eV": 21, "0.75 eV": 23, "1 eV": 24, "1.25 eV": 18, "1.5 eV": 15, "2 eV": 14, "3 eV": 11, "5 eV": 7.1}, "colour_CIELAB": {"L*": 72, "a*": 1, "b*": 2, "C*": 2}, "sunlight_absorbed_by_an_opaque_piece_percent": 54, "daylight_through_a_10_nm_film_percent": 33, "width_of_hyperbolic_range_eV": 0.0, "absorption_of_a_small_sphere_in_water_um2_per_um3": {"400 to 700 nm": 16, "700 to 1350 nm": 5.8}, "mean_interband_ε2_from_800_to_2500_nm": 20}, "ground_state": {"method": "r²SCAN", "program": "dft", "energy_above_hull_meV_per_atom": 57, "magnetic_order": "none"}, "notes_on_the_results": {"notes": ["The free electrons' plasma energy is 2.44 eV (3.2 at 9° from a, 2.0 along b and 1.8 nearly perpendicular to the ab plane). The plasmon is given for light polarised in the direction in which the crystal conducts best. That polarisation's ε₁ first rises through zero at 0.63 eV, but with an ε₂ of 30 that is too damped to count as a plasmon. The lowest zero that is sharp, or has little loss, is the plasmon at 20.22 eV.", "Up to 8 eV, the mean ε₂ of the transitions between bands has a local peak of 24 at 0.9 eV. For light polarised in the direction in which the crystal conducts best, the ε₂ of the transitions between bands is already over 1 at 0.3 eV, the lowest energy that is looked at, so no onset is given. A clear window, in which it stays under 1 just above the plasmon, is looked for only where the plasmon lies under 5 eV.", "At 633 nm, depending on the polarisation, the reflectance runs from 41 to 48%, a contrast of 7 points.", "The absorption of a small sphere of it in water has no strong, clear peak between 0.5 and 5 eV, but rises to 74 μm² per μm³ by 5 eV. The sphere's plasmon needs ε₁ near −3.5 and a small ε₂.", "From 1.99 eV to 4.62 eV, ε₁ is negative for one polarisation and positive for another, and that is the widest of several such stretches. But to count as hyperbolic it has to be larger in size than ε₂ in both, and no such range is 0.05 eV wide. Within that stretch it comes nearest at 4.31 eV, where ε is −1.6 + 7.4i at 16° from c and 2.6 + 12i along b."]}, "run_times": {"this_property": ["r²SCAN single point with independent-particle optics (10 atoms, 240 k-points, 188 bands, k·p interpolation between the k-points): 1.7 min on 16 vCPUs (Intel Xeon)."]}}